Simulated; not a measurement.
{"material": "amorphous SiO₂/largely crystalline HfO₂ with an oxide layer of 75% Ho and 25% U", "family": "dipole layers between amorphous silica and largely crystalline hafnia", "design": {"dopant": "U", "codopant": "Ho", "share": 75}, "added_cations_1e14_per_cm2": {"Ho": 5.44, "U": 1.81}, "method": "Learned potentials made this structure. NEP89 quenched the two films, and PET-MAD relaxed them, and then, with every mass set to 25 u, melted the middle of the stack at 5000 K, held it at 3200 K for 4.5 ps, cooled it to 1400 K in 9 ps and then to 100 K, and relaxed it. r²SCAN in our DFT code at 500 eV (PAW, Γ point, dipole correction) then relaxed it for up to 12 steps, towards 0.12 eV/Å. Atoms tagged 0 stayed where the potentials put them, and those tagged 2 moved as one body. The undoped stacks' and crystalline oxides' values were calculated beforehand in our DFT code, with the same PAW files. A threshold shift is the vacuum step of a blank, which is the same stack with a layer of HfO₂, less this stack's. The learned potential is poor for open 4f shells, so it melted Y in place of Ho, and only the DFT relaxation tells the two apart. There Ho is trivalent, with its 4f electrons held in the core, so their levels are left out of the gap.", "check_against_measurements": "This method missed its check: for six elements, differences between mean shifts were 0.32 V off, where 0.25 was allowed and predicting no change gives 0.44. That supports a large change's direction, and not its size. The other quantities are unchecked. No measured shift was compared for Ho. No measured shift was compared for U.", "limits": "There is no silicon channel, gate metal or fixed charge, and the layer was put at the interface by hand. The potentials have no explicit long-range electrostatics. PET-MAD's energies favour large dipoles more than r²SCAN's do, so it probably exaggerates differences between layers. The slab's free faces can set its gap. The melt's height is fixed by an assumed volume for each oxide, which the added thickness mostly repeats.", "note": "This is one small glass. Its step scatters from glass to glass by 0.6 to 1.2 V, depending on the layer, so only the mean of many is a prediction. A state's shares are as our DFT code divides it among the atoms, and another division would give other shares.", "caution": "Some of these results are doubtful; see the notes after them.", "zero_of_the_shifts": "The blank only adds HfO₂ to HfO₂, which should shift nothing, yet its vacuum step lies 0.26 ± 0.05 V from that of the stack with no layer, for an unknown cause. So the zero of these shifts is unsure by about that much, and those from the blank were mostly more negative than the measured ones. This layer's mean shift is negative from the blank and positive from the stack with no layer, so the calculation doesn't show which way it moves a threshold.", "threshold_shift_of_all_cells_V": {"mean": -0.225, "standard_error": 0.073, "cells": 126, "mean_from_the_stack_with_no_layer": 0.042}, "r2SCAN": {"vacuum_step_hafnia_less_silica_eV": -1.883, "slab_gap_eV": 1.632, "highest_filled_state_shares": {"O": 0.96, "Si": 0.0, "Hf": 0.04, "Ho": 0.0, "U": 0.0}, "lowest_empty_state_shares": {"O": 0.09, "Si": 0.0, "Hf": 0.0, "Ho": 0.0, "U": 0.9}, "threshold_shift_V": 0.239, "largest_force_left_eV_per_angstrom": 0.076, "dopants": {"Ho": {"effective_coordination_number": 4.86, "oxygen_bond_angstrom": 2.247, "share_of_its_oxygens_on_Si": 0.44, "share_of_its_oxygens_on_Hf": 0.56}, "U": {"effective_coordination_number": 4.15, "oxygen_bond_angstrom": 1.989, "share_of_its_oxygens_on_Si": 0.11, "share_of_its_oxygens_on_Hf": 0.67}}, "Si_O_Si_bridges": 41, "oxygens_on_one_Si": 14, "O_O_bonds": 0}, "structure_from_the_learned_potentials": {"cell_angstrom": [10.5, 10.5, 29.0], "elements": "O Si Si O O Si Si O O Si O O Si O O O O O Si O O O O O O O O O Si O O Si O O O Si Si O O O Si O O O Si O O Si O O Si Si Si O Si O O O O Si O O Si Si Si O Si Si O O O O O O Hf O Hf Hf O O O O Hf Hf O Hf O O O O O O Hf Hf O O Hf Hf O O Hf O O Hf Hf O O O O Hf Hf O O Hf O O Hf O O O O O Hf O O Hf O Hf O Hf O O O O Hf O O O Hf O O O O Hf O O Ho O Ho O Ho O U O O O O Ho U O O O Ho Ho O O O", "tags": "01110100000101101000111101010101000000001111011110100011100101011101100111221122212122111222121122112212222111121121112212121211122222121122112111111111111111111111111", "positions_angstrom": [[0.079, 10.281, 7.416], [7.867, 4.311, 14.579], [7.19, 5.643, 10.577], [0.829, 3.616, 9.55], [1.404, 2.57, 7.212], [6.678, 3.197, 8.891], [5.028, 10.358, 6.78], [2.867, 2.865, 5.102], [10.083, 4.404, 7.435], [9.795, 4.608, 5.824], [2.537, 8.238, 8.184], [7.764, 2.51, 9.835], [1.362, 2.436, 5.59], [7.892, 7.054, 10.176], [4.564, 0.35, 10.731], [9.0, 10.304, 5.257], [5.758, 6.208, 11.322], [5.268, 10.115, 8.359], [1.043, 3.939, 8.012], [8.203, 4.44, 5.473], [8.619, 9.144, 8.824], [6.908, 3.234, 13.797], [0.464, 2.777, 11.986], [0.736, 8.983, 9.752], [4.459, 1.349, 6.476], [0.743, 8.677, 16.511], [0.972, 0.906, 5.2], [4.636, 8.195, 9.949], [0.024, 10.211, 5.778], [2.322, 4.469, 11.515], [4.045, 9.175, 6.247], [4.407, 1.982, 10.514], [6.815, 3.069, 7.256], [0.403, 8.743, 5.257], [2.076, 5.134, 7.617], [9.358, 0.05, 8.468], [3.682, 5.298, 7.839], [0.218, 3.483, 5.063], [10.279, 6.094, 5.374], [7.656, 1.917, 5.137], [4.422, 6.706, 10.499], [1.159, 10.365, 11.914], [8.036, 4.796, 11.597], [2.767, 2.115, 10.492], [0.621, 7.326, 5.997], [3.989, 5.59, 9.411], [9.239, 9.09, 11.386], [5.309, 9.67, 9.898], [6.752, 9.461, 10.591], [2.228, 7.192, 5.786], [1.118, 10.182, 16.078], [4.264, 2.882, 5.948], [7.805, 0.562, 6.002], [8.265, 0.832, 7.547], [0.069, 9.922, 10.87], [5.209, 2.492, 9.215], [6.686, 4.819, 9.262], [6.435, 10.212, 5.998], [4.238, 3.925, 7.205], [1.842, 6.066, 11.532], [4.31, 6.599, 7.085], [1.284, 6.535, 10.041], [3.308, 7.849, 6.795], [1.592, 3.153, 10.885], [1.156, 7.726, 8.888], [9.922, 0.647, 9.897], [7.058, 3.302, 5.685], [8.123, 8.643, 10.281], [3.304, 6.839, 11.676], [5.545, 3.432, 5.068], [0.199, 7.421, 7.582], [9.363, 3.975, 14.091], [1.719, 9.505, 19.17], [9.741, 6.323, 17.216], [4.185, 3.768, 22.411], [0.303, 3.77, 23.885], [7.022, 5.225, 20.244], [3.31, 5.498, 19.011], [5.6, 5.522, 21.928], [3.071, 5.517, 22.123], [2.745, 0.266, 23.933], [4.088, 0.24, 20.342], [6.848, 2.017, 23.511], [0.678, 7.485, 18.093], [8.322, 5.518, 22.123], [6.849, 9.016, 23.511], [3.888, 4.005, 20.326], [2.974, 7.48, 17.839], [7.306, 5.875, 14.444], [7.994, 7.266, 23.935], [5.554, 3.77, 23.883], [5.598, 2.02, 21.926], [4.78, 3.083, 13.688], [1.6, 9.015, 23.513], [5.136, 2.861, 15.696], [9.927, 8.057, 19.472], [1.599, 5.516, 23.514], [4.186, 7.268, 22.412], [7.891, 0.13, 15.736], [2.846, 2.483, 14.08], [1.599, 2.017, 23.511], [0.304, 0.27, 23.884], [1.333, 3.757, 16.079], [9.437, 3.768, 22.411], [9.436, 7.269, 22.411], [0.303, 7.272, 23.887], [0.349, 2.021, 21.928], [0.732, 0.137, 14.608], [9.479, 0.307, 20.205], [6.146, 3.468, 17.396], [8.184, 8.93, 19.742], [3.072, 9.016, 22.123], [4.858, 9.328, 18.116], [4.02, 8.622, 16.333], [7.995, 0.266, 23.934], [8.577, 3.954, 20.311], [0.838, 0.91, 19.154], [6.64, 5.396, 18.274], [2.744, 7.264, 23.936], [3.071, 2.019, 22.122], [7.613, 8.761, 17.812], [8.321, 9.018, 22.123], [6.551, 0.053, 17.526], [2.745, 3.767, 23.937], [1.37, 5.52, 18.683], [9.435, 0.268, 22.41], [4.004, 7.074, 20.232], [8.203, 1.996, 19.622], [6.277, 3.166, 19.552], [4.184, 0.268, 22.41], [5.553, 0.272, 23.884], [0.35, 5.522, 21.929], [8.322, 2.019, 22.121], [5.553, 7.271, 23.886], [3.564, 8.933, 19.562], [0.35, 9.021, 21.927], [10.034, 2.464, 18.837], [7.904, 0.86, 12.82], [6.85, 5.516, 23.513], [5.6, 9.021, 21.928], [7.485, 7.151, 20.281], [7.558, 1.928, 17.688], [7.995, 3.766, 23.936], [4.396, 2.117, 19.704], [4.5, 5.168, 13.929], [0.981, 6.086, 12.861], [7.578, 6.682, 16.748], [6.381, 8.464, 13.558], [2.518, 0.242, 13.478], [2.488, 2.029, 18.873], [3.052, 2.402, 16.567], [4.937, 2.873, 11.737], [5.372, 6.906, 13.826], [4.997, 1.601, 17.875], [0.655, 0.744, 17.216], [7.031, 0.198, 19.552], [7.798, 4.23, 16.247], [8.635, 2.751, 11.766], [6.724, 0.319, 14.228], [3.746, 8.21, 14.333], [4.963, 0.88, 13.498], [4.129, 4.242, 17.703], [1.006, 4.078, 13.832], [10.359, 4.216, 17.503], [5.471, 10.073, 15.788], [2.802, 10.356, 16.027], [5.496, 7.224, 15.99]]}, "structure_after_r2SCAN": {"cell_angstrom": [10.5, 10.5, 29.0], "elements": "O Si Si O O Si Si O O Si O O Si O O O O O Si O O O O O O O O O Si O O Si O O O Si Si O O O Si O O O Si O O Si O O Si Si Si O Si O O O O Si O O Si Si Si O Si Si O O O O O O Hf O Hf Hf O O O O Hf Hf O Hf O O O O O O Hf Hf O O Hf Hf O O Hf O O Hf Hf O O O O Hf Hf O O Hf O O Hf O O O O O Hf O O Hf O Hf O Hf O O O O Hf O O O Hf O O O O Hf O O Ho O Ho O Ho O U O O O O Ho U O O O Ho Ho O O O", "tags": "01110100000101101000111101010101000000001111011110100011100101011101100111221122212122111222121122112212222111121121112212121211122222121122112111111111111111111111111", "positions_angstrom": [[0.079, 10.281, 7.416], [7.659, 4.387, 14.515], [7.153, 5.642, 10.56], [0.822, 3.608, 9.547], [1.404, 2.57, 7.212], [6.624, 3.196, 8.882], [5.028, 10.358, 6.78], [2.867, 2.865, 5.102], [10.083, 4.404, 7.435], [9.795, 4.608, 5.824], [2.537, 8.238, 8.184], [7.688, 2.494, 9.845], [1.362, 2.436, 5.59], [7.872, 7.037, 10.149], [4.579, 0.383, 10.726], [9.0, 10.304, 5.257], [5.727, 6.217, 11.307], [5.268, 10.115, 8.359], [1.043, 3.939, 8.012], [8.203, 4.44, 5.473], [8.617, 9.138, 8.81], [6.711, 3.296, 13.751], [0.362, 2.805, 11.988], [0.719, 8.988, 9.735], [4.459, 1.349, 6.476], [0.545, 8.723, 16.263], [0.972, 0.906, 5.2], [4.574, 8.227, 9.983], [0.024, 10.211, 5.778], [2.25, 4.483, 11.534], [4.045, 9.175, 6.247], [4.369, 2.004, 10.512], [6.815, 3.069, 7.256], [0.403, 8.743, 5.257], [2.076, 5.134, 7.617], [9.358, 0.05, 8.468], [3.682, 5.298, 7.839], [0.218, 3.483, 5.063], [10.279, 6.094, 5.374], [7.656, 1.917, 5.137], [4.393, 6.72, 10.485], [1.104, 10.38, 11.873], [7.99, 4.784, 11.58], [2.717, 2.103, 10.586], [0.621, 7.326, 5.997], [3.967, 5.596, 9.412], [9.211, 9.066, 11.368], [5.288, 9.683, 9.894], [6.733, 9.439, 10.565], [2.228, 7.192, 5.786], [0.834, 10.276, 15.917], [4.264, 2.882, 5.948], [7.805, 0.562, 6.002], [8.265, 0.832, 7.547], [0.023, 9.911, 10.844], [5.142, 2.508, 9.19], [6.646, 4.817, 9.248], [6.435, 10.212, 5.998], [4.238, 3.925, 7.205], [1.8, 6.087, 11.53], [4.31, 6.599, 7.085], [1.277, 6.545, 10.033], [3.308, 7.849, 6.795], [1.527, 3.158, 10.91], [1.151, 7.734, 8.878], [9.885, 0.651, 9.9], [7.058, 3.302, 5.685], [8.102, 8.626, 10.253], [3.289, 6.818, 11.683], [5.545, 3.432, 5.068], [0.199, 7.421, 7.582], [9.173, 4.063, 14.079], [1.43, 9.539, 18.989], [9.465, 6.381, 17.033], [3.811, 3.8, 22.261], [-0.071, 3.803, 23.735], [6.697, 5.273, 20.117], [2.994, 5.54, 18.869], [5.226, 5.555, 21.778], [2.697, 5.55, 21.973], [2.371, 0.299, 23.784], [3.744, 0.286, 20.194], [6.474, 2.049, 23.361], [0.408, 7.55, 17.872], [7.948, 5.55, 21.973], [6.475, 9.048, 23.362], [3.527, 4.04, 20.175], [2.693, 7.515, 17.67], [7.068, 5.953, 14.369], [7.62, 7.298, 23.785], [5.18, 3.803, 23.733], [5.224, 2.053, 21.776], [4.576, 3.226, 13.613], [1.226, 9.048, 23.363], [4.897, 2.932, 15.598], [9.634, 8.178, 19.192], [1.225, 5.549, 23.364], [3.812, 7.3, 22.262], [7.578, 0.299, 15.647], [2.63, 2.657, 14.028], [1.225, 2.049, 23.361], [-0.07, 0.303, 23.735], [1.088, 3.839, 16.014], [9.063, 3.8, 22.261], [9.062, 7.302, 22.262], [-0.071, 7.304, 23.737], [-0.025, 2.054, 21.778], [0.466, 0.356, 14.491], [9.161, 0.354, 20.059], [5.869, 3.548, 17.285], [7.902, 8.989, 19.579], [2.698, 9.049, 21.973], [4.54, 9.401, 17.957], [3.701, 8.68, 16.208], [7.621, 0.299, 23.784], [8.266, 4.013, 20.153], [0.529, 0.956, 19.015], [6.308, 5.484, 18.151], [2.37, 7.297, 23.786], [2.697, 2.052, 21.972], [7.28, 8.819, 17.667], [7.947, 9.05, 21.973], [6.244, 0.13, 17.41], [2.371, 3.799, 23.787], [1.057, 5.586, 18.533], [9.061, 0.301, 22.26], [3.668, 7.113, 20.085], [7.911, 2.056, 19.485], [5.956, 3.245, 19.438], [3.81, 0.301, 22.26], [5.179, 0.304, 23.734], [-0.024, 5.554, 21.779], [7.948, 2.051, 21.971], [5.179, 7.303, 23.737], [3.26, 8.986, 19.415], [-0.024, 9.053, 21.777], [9.744, 2.522, 18.705], [7.632, 0.898, 12.744], [6.476, 5.549, 23.363], [5.226, 9.053, 21.778], [7.263, 7.181, 20.131], [7.258, 2.007, 17.577], [7.621, 3.799, 23.786], [4.081, 2.162, 19.564], [4.284, 5.279, 13.914], [0.926, 6.145, 12.849], [7.302, 6.746, 16.674], [6.185, 8.55, 13.429], [2.303, 0.466, 13.44], [2.182, 2.067, 18.698], [2.807, 2.504, 16.452], [4.901, 2.954, 11.689], [5.159, 6.999, 13.739], [4.701, 1.664, 17.746], [0.295, 0.733, 17.106], [6.724, 0.253, 19.417], [7.547, 4.32, 16.182], [8.536, 2.751, 11.753], [6.434, 0.35, 14.11], [3.543, 8.258, 14.2], [4.67, 1.024, 13.452], [3.828, 4.292, 17.566], [0.814, 4.17, 13.806], [10.075, 4.286, 17.381], [5.199, 10.133, 15.631], [2.528, 10.46, 15.877], [5.239, 7.329, 15.88]]}, "notes_on_the_results": {"known_limit": "Where our DFT code holds a lanthanide's 4f shell in the core, it uses pslibrary's PAW files with an added f projector. That projector was set by agreement with VASP, so a repeat in VASP isn't wholly independent. "}, "run_times": ["melt and quench of 2 cells with the learned potential PET-MAD, 64 runs (167 atoms): 2,405 to 5,706 s each on 4 vCPUs (AMD EPYC, Intel Xeon).", "r²SCAN relaxation in our DFT code, 128 runs (167 atoms): 357 to 2,439 s each on 16 vCPUs (AMD EPYC, Intel Xeon).", "HSE06 single point in our DFT code, 4 runs (167 atoms): 671 to 1,507 s each on 16 vCPUs (AMD EPYC, Intel Xeon)."]}